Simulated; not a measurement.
{"material": "amorphous Y₈₄Hf₉Ti₇ oxide", "family": "amorphous high-κ oxides", "design": {"base": "Y", "second": "Ti", "second_percent": 7, "third": "Hf", "third_percent": 9, "fourth": null, "fourth_percent": 0, "nitrogen": 0}, "nominal_atomic_percent": {"Hf": 3.49, "O": 61.24, "Ti": 2.71, "Y": 32.56}, "method": "One cell of this glass, which learned potentials quenched from the melt and DFT then relaxed. One cell's values scatter about the glass's. Springs kept the hot anions from pairing. So fast a quench leaves more disorder than a real glass has, and the composition may really crystallise or unmix. VASP then calculated the cells in r²SCAN+rVV10 at one k-point, without spin. A cell counts as relaxed if no force is over 0.15 eV/Å. A learned potential proposes how the ions follow a strain or a field, and directions in which it slides are pinned. That can leave one cell's modulus a fifth too high. The moduli are Voigt's averages, an upper bound. Neighbours are counted within 1.32 times the cation's usual distance to its three nearest anions, and their means are over the cations. The mean bond length averages each kind of bond's median. The formation energy is from the elements' crystals and molecules, whose runs had their own cutoff and k-meshes, with no correction. The electrons' responses are plain r²SCAN's. The spectrum is of independent electrons on a finer mesh, with the empty bands raised by HSE06's shift. Tauc's line is fitted where α is 30,000 to 200,000 per cm, and no gap is given where it ends well below the cells' lowest transitions. The index is at 633 nm, from ε∞ in a finite field, with that spectrum's dispersion.", "check_against_measurements": {"summary": "Against measurements on dense films and bulk glasses of oxides and oxynitrides, this method's mean error, and its root-mean-square error in a change, were: density 1% low and 5% (45 cases); Young's modulus 18% low and 21% (29 cases); index 1% high and 3% (34 cases); dielectric constant κ 3% low and 37% (76 cases); Tauc gap 13% low and 23% (31 cases, and 1 with no value). Over amorphous materials of all sorts, they were 1% high and 2% for 50 bond lengths, and 1% high and 13% for 53 coordination numbers. No formation energy or thermal conductivity was compared.", "properties": {"density": {"bar": "met", "least_change_taken_as_resolved": "12%"}, "Young's modulus": {"bar": "missed, with an error in a change of 21% (23% among films), against a bar of 11% and 64% for predicting no change", "least_change_taken_as_resolved": "26%"}, "refractive index": {"bar": "missed, with an error in a change of 4.1% among films, against a bar of 3.5% and 19% for predicting no change", "least_change_taken_as_resolved": "7%"}, "dielectric constant κ": {"bar": "missed, with an error in a change of 37% (45% among films), against a bar of 15% and 90% for predicting no change", "least_change_taken_as_resolved": "57%"}, "Tauc gap": {"bar": "missed, with an error in a change of 23%, against a bar of 9% and 39% for predicting no change", "least_change_taken_as_resolved": "26%"}, "mean bond length": {"bar": "missed, with an error in a change of 2.7% among films, against a bar of 2% and 22% for predicting no change", "least_change_taken_as_resolved": "4%"}, "mean coordination number": {"bar": "missed, with an error in a change of 13% (15% among films), against a bar of 10% and 69% for predicting no change", "least_change_taken_as_resolved": "17%"}}}, "atoms_in_the_cell": {"Hf": 3, "O": 60, "Ti": 3, "Y": 32}, "density_g_per_cm3": 5.519, "youngs_modulus_gpa": 104.624, "mean_coordination": 6.342, "mean_bond_length_angstrom": 2.264, "formation_energy_ev_per_atom": -3.804, "static_dielectric_constant": 22.707, "refractive_index": 2.037, "tauc_gap_ev": 4.235, "bulk_modulus_gpa": 100.074, "shear_modulus_gpa": 39.458, "electronic_dielectric_constant": 4.024, "hse06_gap_between_levels_at_gamma_ev": 4.516, "failures": [], "structure_from_the_learned_potential": {"cubic_cell_side_angstrom": 11.063, "positions_angstrom": {"Hf": [[1.591, 7.808, 2.126], [4.492, 9.052, 2.367], [8.131, 4.8, 1.979]], "O": [[3.225, 2.178, 9.695], [6.093, 9.555, 6.822], [1.419, 3.911, 0.194], [1.367, 2.161, 6.688], [5.456, 4.223, 9.284], [0.816, 5.482, 8.689], [9.484, 10.825, 5.724], [9.707, 0.874, 10.302], [1.0, 5.911, 2.676], [7.805, 3.296, 7.775], [3.466, 7.17, 2.745], [4.139, 2.578, 1.735], [8.626, 8.669, 7.692], [3.459, 7.036, 8.993], [6.82, 0.47, 4.745], [9.858, 3.85, 1.3], [4.064, 4.382, 3.975], [3.133, 9.763, 3.871], [1.751, 0.825, 1.056], [9.421, 5.546, 6.835], [3.062, 8.928, 0.88], [9.939, 1.197, 2.138], [3.4, 10.117, 6.761], [0.364, 9.425, 1.515], [5.962, 0.806, 10.815], [8.599, 9.717, 1.984], [6.725, 3.338, 5.303], [0.842, 0.289, 4.496], [6.612, 6.667, 8.853], [7.095, 3.0, 2.079], [6.913, 5.231, 0.36], [9.106, 6.66, 1.508], [9.98, 2.465, 5.392], [4.002, 5.063, 0.345], [0.562, 8.382, 3.836], [8.376, 9.607, 10.278], [5.852, 8.679, 3.991], [0.748, 10.667, 7.212], [9.896, 3.753, 9.436], [5.891, 6.012, 6.26], [0.93, 7.177, 0.26], [3.338, 4.217, 7.239], [0.036, 8.899, 9.369], [0.963, 4.864, 5.653], [9.033, 6.859, 9.821], [5.913, 8.863, 9.442], [1.557, 2.898, 3.271], [4.968, 1.395, 7.356], [10.12, 1.616, 7.752], [4.65, 11.03, 2.224], [6.81, 5.803, 3.3], [8.704, 7.625, 4.644], [3.376, 10.466, 9.489], [3.854, 1.57, 4.705], [3.48, 7.418, 5.877], [7.843, 0.611, 8.221], [9.288, 4.812, 3.795], [5.884, 8.082, 1.233], [0.648, 7.546, 6.428], [7.711, 2.696, 10.458]], "Ti": [[8.751, 2.18, 9.109], [0.049, 0.898, 6.087], [7.653, 8.237, 9.227]], "Y": [[8.021, 1.651, 6.115], [1.831, 9.215, 5.586], [5.233, 6.712, 10.73], [8.015, 0.478, 0.709], [2.222, 6.118, 7.054], [4.85, 10.649, 5.257], [5.452, 3.572, 7.239], [0.146, 2.009, 0.408], [2.184, 8.663, 9.969], [2.964, 4.281, 9.614], [7.756, 4.911, 9.37], [9.958, 8.449, 0.311], [5.043, 7.749, 7.477], [7.565, 7.851, 2.645], [4.795, 6.417, 4.331], [5.843, 10.972, 8.744], [10.8, 6.441, 4.511], [2.581, 0.804, 3.063], [10.732, 3.803, 7.276], [3.739, 0.628, 0.198], [10.87, 5.303, 11.007], [7.782, 5.343, 5.365], [5.685, 3.236, 0.243], [2.549, 3.35, 5.242], [7.833, 9.384, 5.606], [10.383, 10.299, 3.15], [10.466, 3.018, 3.363], [2.807, 0.833, 7.894], [5.572, 2.485, 3.587], [10.348, 7.149, 8.015], [9.854, 10.517, 8.484], [2.75, 4.452, 2.051]]}}, "structure_relaxed_by_dft": {"cubic_cell_side_angstrom": 11.05, "positions_angstrom": {"Hf": [[1.591, 7.798, 2.127], [4.49, 9.042, 2.355], [8.115, 4.791, 1.987]], "O": [[3.166, 2.175, 9.677], [6.087, 9.536, 6.82], [1.421, 3.922, 0.196], [1.365, 2.163, 6.674], [5.442, 4.211, 9.271], [0.815, 5.482, 8.67], [9.476, 10.811, 5.744], [9.695, 0.883, 10.294], [0.982, 5.902, 2.656], [7.8, 3.306, 7.748], [3.471, 7.148, 2.723], [4.128, 2.573, 1.733], [8.618, 8.654, 7.69], [3.448, 7.011, 8.973], [6.822, 0.444, 4.739], [9.843, 3.847, 1.299], [4.059, 4.373, 3.97], [3.12, 9.735, 3.844], [1.742, 0.828, 1.057], [9.424, 5.552, 6.813], [3.071, 8.917, 0.867], [9.931, 1.204, 2.136], [3.401, 10.094, 6.749], [0.376, 9.422, 1.514], [5.947, 0.818, 10.803], [8.6, 9.706, 1.983], [6.708, 3.319, 5.287], [0.845, 0.283, 4.497], [6.607, 6.647, 8.839], [7.104, 2.971, 2.07], [6.912, 5.232, 0.363], [9.107, 6.652, 1.516], [9.968, 2.46, 5.388], [4.002, 5.055, 0.341], [0.552, 8.372, 3.828], [8.347, 9.602, 10.262], [5.836, 8.66, 3.983], [0.752, 10.659, 7.22], [9.887, 3.757, 9.432], [5.878, 5.992, 6.259], [0.935, 7.186, 0.255], [3.332, 4.21, 7.218], [0.031, 8.888, 9.369], [0.959, 4.859, 5.627], [9.027, 6.852, 9.825], [5.889, 8.824, 9.431], [1.556, 2.889, 3.258], [4.975, 1.388, 7.362], [10.11, 1.622, 7.743], [4.653, 11.026, 2.236], [6.799, 5.794, 3.295], [8.682, 7.607, 4.642], [3.398, 10.451, 9.466], [3.847, 1.558, 4.715], [3.476, 7.417, 5.858], [7.835, 0.623, 8.217], [9.266, 4.803, 3.792], [5.892, 8.074, 1.233], [0.645, 7.543, 6.423], [7.7, 2.694, 10.439]], "Ti": [[8.749, 2.18, 9.091], [0.047, 0.895, 6.084], [7.649, 8.219, 9.222]], "Y": [[8.012, 1.648, 6.115], [1.817, 9.213, 5.578], [5.229, 6.713, 10.718], [8.003, 0.529, 0.737], [2.219, 6.111, 7.026], [4.848, 10.614, 5.239], [5.446, 3.564, 7.22], [0.152, 2.035, 0.403], [2.181, 8.654, 9.947], [2.955, 4.297, 9.593], [7.754, 4.898, 9.368], [9.94, 8.458, 0.317], [5.04, 7.725, 7.475], [7.558, 7.848, 2.648], [4.794, 6.406, 4.324], [5.836, 10.939, 8.75], [10.762, 6.44, 4.51], [2.574, 0.801, 3.061], [10.73, 3.798, 7.266], [3.724, 0.631, 0.192], [10.855, 5.317, 11.026], [7.768, 5.321, 5.369], [5.676, 3.229, 0.234], [2.546, 3.345, 5.231], [7.826, 9.371, 5.604], [10.381, 10.29, 3.149], [10.455, 3.021, 3.363], [2.811, 0.838, 7.868], [5.563, 2.457, 3.574], [10.343, 7.138, 8.018], [9.84, 10.506, 8.476], [2.752, 4.452, 2.045]]}}, "run_times": ["melt and quench on the learned potential PET-MAD-S 1.6 (with VASP's single points, to correct its pressure), 6 runs (98 to 101 atoms): 6,590 to 10,818 s each on 4 vCPUs (AMD EPYC).", "r²SCAN+rVV10 relaxation in VASP, 6 runs (98 to 101 atoms): 513 to 760 s each on 16 vCPUs (AMD EPYC).", "r²SCAN response to a field in VASP, 4 runs (98 to 101 atoms): 2,272 to 2,781 s each on 16 vCPUs (AMD EPYC).", "r²SCAN+rVV10 force constants in VASP, 4 runs (98 to 101 atoms): 528 to 868 s each on 16 vCPUs (AMD EPYC, Intel Xeon).", "r²SCAN+rVV10 elastic constants in VASP, 6 runs (98 to 101 atoms): 1,281 to 1,964 s each on 16 vCPUs (AMD EPYC, Intel Xeon).", "HSE06 levels in VASP, 4 runs (98 to 101 atoms): 434 to 842 s each on 16 vCPUs (AMD EPYC, Intel Xeon).", "r²SCAN optical spectrum in VASP, 4 runs (98 to 101 atoms): 1,070 to 1,776 s each on 16 vCPUs (AMD EPYC)."]}